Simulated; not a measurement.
{"formula": "CaSc3Ga4", "space_group": "P4/mmm", "property": "orbital make-up of the electronic states", "method": {"name": "r²SCAN, with Löwdin's projections of the states", "program": "our DFT code", "known_error": "In our tests on 61 crystals, our DFT code and VASP agreed within 0.05 eV on a centre and 1 point on a share nine times in ten, but another choice of orbitals often changes a share by 10 to 60% of itself, and typically moves a centre by 0.1 eV, or by 0.3 for an early metal's d and 0.7 for a metal's p."}, "notes": ["Our DFT code projects the states on free atoms' orbitals, made orthogonal by Löwdin's method, and our own script averages over energy, so counts and shares are approximate.", "A shell's centre is the mean energy of the middle 80% of its filled states, over all its element's atoms, and its marks are the means around their 10% and 90% points. Its count includes its share of the bonds, so a formally empty shell has one too.", "Energies are from the Fermi level, and states are counted down to −17 eV. A shell may have gaps between its marks, so its centre is a mean and needn't be a level. Weight in a distant band can pull a mark far out, and the centre too.", "Densities of states are of both spins, and are converged to about 5%, except beside narrow peaks and in dips. Those at the Fermi level are averaged over about 0.1 eV, so beside a steep edge they take in its tail.", "The rest of the states lies in shells that aren't named, such as most elements' outer s, or in no orbital, as between the atoms. Most metals' empty p shells aren't projected on, so their neighbours' counts and shares take in part of that weight.", "The empty d shell of Ca is projected on for the shares, and not for the counts.", "The d shells of Ca and Sc are wide enough to take in part of the neighbours' states, so their weight in the filled states and at the Fermi level can be too high."], "values": {"filled_shells": {"Sc 3d": {"electrons_per_atom": 1.9, "centre_eV": -1.85, "lower_mark_eV": -5.8, "upper_mark_eV": -0.2}, "Ga 4s": {"electrons_per_atom": 1.3, "centre_eV": -6.48, "lower_mark_eV": -8.2, "upper_mark_eV": -3.3}, "Ga 4p": {"electrons_per_atom": 2.5, "centre_eV": -2.37, "lower_mark_eV": -5.8, "upper_mark_eV": -0.7}}, "states_at_the_fermi_level_per_eV_per_atom": 0.43, "mean_states_per_eV_per_atom_in_ranges_from_the_fermi_level": {"−1.5 to 0 eV": 0.48, "−0.3 to 0 eV": 0.54, "0 to 0.3 eV": 0.39, "0 to 1.5 eV": 1.01}, "shares_at_the_fermi_level_percent": {"Sc 3d": 62, "Ga 4p": 23, "Ca 3d": 7, "Ga 4s": 3, "the rest": 3}, "states_at_the_fermi_level_per_eV_per_atom_of_its_element": {"Ca 3d": 0.26, "Sc 3d": 0.72, "Ga 4s": 0.029, "Ga 4p": 0.2}}, "structure": {"cell": {"a": 4.824, "c": 6.801}, "sites": [["Ca", "1a", 0, 0, 0], ["Sc", "1b", 0, 0, 0.5], ["Sc", "1c", 0.5, 0.5, 0], ["Sc", "1d", 0.5, 0.5, 0.5], ["Ga", "4i", 0, 0.5, 0.263]], "relaxed_in": "r²SCAN", "starting_structure": "a calculated one from the Alexandria database"}, "ground_state": {"method": "r²SCAN", "program": "our DFT code", "energy_above_hull_meV_per_atom": 84, "magnetic_order": "none"}, "notes_on_the_results": {"notes": ["Within 1.5 eV of the Fermi level the density of states, per eV and atom and averaged over about 0.1 eV, is highest (1.88) at +1.20 eV. It stays above half of that from +0.73 to +1.48 eV. Within 1.5 eV of the Fermi level it is lowest (0.38) at +0.10 eV."]}, "run_times": {"this_property": ["Our DFT code, r²SCAN single point with density of states, 2 runs (8 atoms, 320 k-points, 1,960-point k-mesh for the density of states): 14 to 17 s each on 16 vCPUs (AMD EPYC).", "Of these, the runs added for the analysis of the shells (methods run: r²SCAN) used 3.7 vCPU-minutes.", "Of these, the runs added for the analysis of the Fermi level (methods run: r²SCAN) used 4.5 vCPU-minutes.", "A calculation may also rest on runs that weren't added for it."]}}